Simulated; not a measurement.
{"formula": "Ru3Al2Si3", "space_group": "P-1", "property": "point defect", "of": {"defect": "Al on Si's site", "site": ["Si", "2i", 0.4589, 0.5848, 0.6484]}, "method": {"name": "HSE06 supercell at one k-point, with the atoms held where r²SCAN left them after a search in PBEsol, and corrected for its size", "program": "VASP 6.6.1, with our DFT code for the band gap and the permittivities, and pydefect 0.10.1 for the correction"}, "notes": ["This method can miss carriers that trap themselves on low-spin Co in its oxides, so it may miss one on Ru here, and a shallow level may in truth be deep.", "Only the nearest neighbours are listed, so longer bonds may be left out.", "A shallow level's depth isn't the hybrid's own, since the model takes its mass and permittivity from the study in r²SCAN.", "The remaining notes are on the crystal's structure and ground state.", "In an intermetallic compound, boride, carbide or silicide of a transition metal, the gap in r²SCAN can be too wide as well as too narrow."], "caution": "Some of these results are doubtful; see the notes after them.", "values": {"host_band_gap_eV": 0.6, "stable_charges": [0, -1], "transition_levels": [{"charges": "0/-1", "above_valence_band_eV": 0.0, "below_conduction_band_eV": 0.6, "kind": "shallow acceptor"}]}, "structure": {"cell": {"a": 4.756, "b": 6.635, "c": 7.817, "alpha": 102.7, "beta": 106.35, "gamma": 100.59}, "sites": [["Ru", "2i", 0.0399, 0.2886, 0.4217], ["Ru", "2i", 0.1372, 0.32, 0.0571], ["Ru", "2i", 0.3683, 0.0269, 0.2343], ["Al", "2i", 0.048, 0.643, 0.2681], ["Al", "2i", 0.4219, 0.6749, 0.0592], ["Si", "2i", 0.1891, 0.9771, 0.8884], ["Si", "2i", 0.2657, 0.0253, 0.5227], ["Si", "2i", 0.4589, 0.5848, 0.6484]], "relaxed_in": "r²SCAN", "starting_structure": "a guess, made by putting other elements into another crystal's structure, and relaxing or resizing it with learned potentials"}, "ground_state": {"method": "r²SCAN", "program": "our DFT code", "energy_above_hull_meV_per_atom": 0, "magnetic_order": "none"}, "notes_on_the_results": {"notes": ["Charges from +1 to −1 were calculated, in a supercell of 80 atoms whose images lie 10.5 Å apart. There, at one mean-value k-point, away from Γ, VASP relaxed ten defect structures with PBEsol, and then, with r²SCAN, the best at each charge that the defect held. A relaxation stops, often at its first step in the second functional, once it is predicted to gain under 4 meV more in the first or 8 meV in the second, and that gain is counted. One that runs out of steps may have up to 50 meV left. The size correction (after Kumagai and Oba) uses a static permittivity of 35 to 43 by axis, from our DFT code's perturbation theory with r²SCAN. That functional gives this crystal a direct gap of only 0.19 eV, so the permittivity is a rough one, from a coarse k-mesh that avoids the points of high symmetry. Of three sites it is on the one that is lowest at a charge of −1, by 0.01 and 0.07 eV in PBEsol. Its other charges were started only there, and on another site its levels may differ.", "VASP then ran HSE06 on two of the defect's structures and on the perfect cell, with the atoms held. Those are the states that were stable in r²SCAN or might become so, and the hybrid hasn't tested any other charge. The valence-band top is the perfect cell's highest level, moved by r²SCAN's step from its k-point to the true top, and the gap of 0.6 eV is HSE06's by our DFT code.", "As the Fermi level rises through the gap, the defect's charge goes from 0 to −1. (0/−1) is shallow: no deeper state of its hole was found, and a hydrogen-like model with a calculated band mass of 0.22 free-electron masses binds it by under 0.01 eV. No positive state was found to be stable in the gap.", "Counting from the valence-band top, the study from r²SCAN's energies, in the same gap, has (0/−1) shallow, under 0.01 eV from the valence-band top by a hydrogen-like model.", "At a charge of −1, it has 5 Ru at 2.48 to 2.70 Å, 1 Si at 2.54 Å and 2 Al at 2.88 to 2.99 Å, where Si had 5 Ru at 2.41 to 2.63 Å, 1 Si at 2.52 Å and 2 Al at 2.92 to 3.01 Å.", "In HSE06 some of the charge is in a band at a charge of 0, so that state is left out.", "These further numbers aren't settled. A state at a charge of 0 isn't counted, since some of the charge is in a band. If it is counted, then by HSE06's own states, at 0 and −1, (0/−1) lies 0.24 eV inside the valence band. The energy of so spread a hole depends on the cell. At its one k-point, the perfect crystal's highest filled level lies 0.45 eV below the valence-band top, and the hole gains up to 0.12 eV by exchange with itself."], "on_the_method": {"known_error": "This sort of defect wasn't checked systematically, but donors' levels deeper than 0.1 eV were 0.3 eV from measured ones on average, and anion vacancies' 0.5 eV."}}, "run_times": {"this_property": ["Our DFT code, r²SCAN single point (16 atoms, 45 k-points): 10 s on 4 vCPUs (AMD EPYC).", "Our DFT code, HSE06 single point with band energies, 2 runs (16 atoms, 72 k-points): 4.1 min (bands at 5 k-points) and 4.9 min (bands at 7 k-points) on 16 vCPUs (AMD EPYC).", "Our DFT code, r²SCAN single point with band energies (16 atoms, 96 k-points, bands at 4 k-points): 7 s on 16 vCPUs (AMD EPYC).", "Our DFT code, r²SCAN DFPT permittivity and Born charges with their ground state (16 atoms, 45 k-points): 2.4 min on 16 vCPUs (AMD EPYC).", "Our DFT code, r²SCAN DFPT Γ-point phonons with their ground state (16 atoms, 45 k-points): 44 s on 16 vCPUs (AMD EPYC).", "pydefect, finite-size charge corrections, 10 runs: 3 s each on 4 vCPUs (AMD EPYC), summing to 30 s.", "Its runs, timed or not, include those on the perfect crystal, and the semilocal search for the defect's structures."]}}